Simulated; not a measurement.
{"formula": "KI", "space_group": "Fm-3m", "property": "the elastic constants, and the bulk, shear and Young's moduli", "method": {"name": "small strains, starting from the crystal as relaxed in LDA", "program": "our DFT code", "run_in": "LDA", "as_run": ["Our DFT code strained the relaxed crystal, in LDA."], "in_general": "The cell is strained slightly along each independent direction, its atoms are relaxed, and the elastic constants are read from the stresses, in the ground state's own method and magnetic order. The moduli are Hill's means for a dense polycrystal at 0 K. They say how a perfect crystal gives at first, and nothing of when it yields or breaks. Our DFT code, VASP or ABINIT gives the forces and stresses, and our own scripts fit the constants to them. Outside our DFT code they also relax the atoms, and they correct VASP's stress for its cutoff."}, "notes": ["Our DFT code strained the relaxed crystal, in LDA."], "caution": "Some of these results are doubtful; see the notes after them.", "structure": {"cell": {"a": 6.818}, "sites": [["K", "4a", 0, 0, 0], ["I", "4b", 0.5, 0.5, 0.5]], "relaxed_in": "LDA", "starting_structure": "a measured one from the Crystallography Open Database"}, "values": {"bulk_modulus_in_GPa": 16, "shear_modulus_in_GPa": 7, "Young's_modulus_in_GPa": 19}, "notes_on_the_results": {"notes": ["Elastic constants in GPa (atoms relaxed under strains of about 1%): C₁₁ = 40.4, C₁₂ = 3.8, C₄₄ = 3.6.", "A polycrystal, by Hill's mean: bulk modulus 16.0 GPa, shear modulus 7.4 GPa, Young's modulus 19.2 GPa, Poisson's ratio 0.30. The crystal is so anisotropic that the mean is only a rough guide, since Reuss's and Voigt's bounds put the shear modulus between 5.3 and 9.5 GPa."]}, "run_times": {"this_calculation": ["Our DFT code, LDA relaxation in a fixed cell for the elastic constants, 2 runs (2 atoms, 6×6×6 k-mesh, 1 step): 1 to 2 s each on 4 vCPUs (Intel Xeon)."]}}